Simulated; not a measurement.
{"molecule": "Nb(OEt)", "what": "How ethoxoniobium ionises, takes up an electron and breaks into ions, in the gas", "formula": "C2H5NbO", "ligands": {"OEt": "ethoxo"}, "about": "Each species is calculated as one molecule in vacuum, in its lowest form found. Molecules are chosen to fill series, and some have never been made.", "series": ["The ions of M(OEt), in the gas", "The ions of NbX, in the gas", "The ions of Nb(OEt)ₙ, in the gas", "Ions by the loss of OEt from M(OEt), in the gas", "Ions by the loss of X from NbX, in the gas", "Ions by the loss of OEt from Nb(OEt)ₙ, in the gas"], "method": {"program": "PySCF 2.15.1, with density fitting. Our own code converges most of its orbitals, by direct minimisation, moves the atoms, and does some of its sums in a faster order.", "structures": "Relaxed in ωB97X-D3(BJ) and def2-TZVP (def2-SVP on C and H past 12 atoms), with core potentials beyond Kr, and with diffuse s and p functions for an anion. Differences of its forces gave the harmonic vibrations. Hirshfeld's charges and spins rest on spherical, spin-restricted Hartree–Fock atoms in their ground configurations, with fractional fillings.", "search": "A neutral's shapes, conformers and spins were searched with the learned potential OrbMol-v2, and then with DFT. Each ion was relaxed in its likely spins, first in def2-SVP, from the neutral's structure, from forms that the potential proposed and, with up to 8 atoms, from stretched and bent ones. It's the lowest form that any start reached, even if its bonds changed. Other isomers weren't searched for, and may lie lower.", "energies": "Differences of single points on those structures, with all electrons and scalar relativity (X2C), in x2c-TZVPPall with diffuse s, p and d functions (on H, x2c-TZVPall with a diffuse s). Each electronic state is the lowest found in ωB97X-D3(BJ), and the other methods start from it. Open shells are unrestricted, and so is a singlet where that was found to lower it. The main method is ωB97M-V, whose VV10 term is added after convergence, and B2GP-PLYP is a double hybrid. Each species has the spin that is lowest in ωB97M-V, unless all three other functionals put another lower. PBE0, and r²SCAN more so, tend to spread a hole or an extra electron too widely, which makes such ions too stable. An anion counts only if it holds its electron, in ωB97M-V and at its own structure, since the energy of one that doesn't depends on the basis.", "CCSD(T)": "On BHandHLYP's determinant of the same state, in x2c-QZVPPall with diffuse s to f functions (on H, x2c-TZVPPall with diffuse s and p). The empty orbitals are cut to the natural ones with fillings over about 10⁻⁴, and MP2 adds the rest. The valence is correlated, with the outer core of groups 1 to 12 and the filled d shell of groups 13 and 14. It isn't extrapolated to a complete basis.", "shared_terms": "Every method's value includes the same spin–orbit shift, from two-component X2C with Boettger's screening, in a split-valence basis, with 30% exact and 70% non-collinear Slater exchange, whose spin part is scaled where a transition metal's spin would otherwise change. In tests that scaling itself lowered a state by up to 0.14 eV (2% of an ionisation energy), and which states had it isn't recorded. The shift can also miss much of a degenerate level's lowering, which matters most in small radicals of heavy metals. Adiabatic values and thresholds are for 0 K, with the same unscaled zero-point energies. Vertical ones have none. An affinity is positive where the anion lies below the neutral.", "neutrals_whose_search_was_refined_in_PBE0-D3(BJ)_in_dft": ["OEt"]}, "checks_against_measurements": ["On 24 measured vertical ionisation energies of transition metals' compounds (d⁰ and d¹⁰ halides and oxides, metallocenes and two carbonyls), ωB97M-V is off by a mean of 0.22 eV (2.3%), which passes the limit of 5% that was set beforehand, as do its trends. It had no case like this one, so this counts as unchecked.", "On 23 measured adiabatic ionisation energies of transition metals' compounds (small oxides, carbonyls, Cp compounds and three monofluorides), ωB97M-V is off by a mean of 0.22 eV (2.9%), which passes the limit of 5% that was set beforehand, as do its trends. It had no case like this one, so this counts as unchecked.", "On 36 measured adiabatic electron affinities of transition metals' compounds (mostly oxides and carbonyls, with only two halides), ωB97M-V is off by a mean of 0.20 eV (9.8%), which passes the limit of 12% that was set beforehand, as do its trends. It had no case like this one, so this counts as unchecked.", "On 14 measured vertical detachment energies (two thirds of them of metal halides' closed-shell anions), ωB97M-V is off by a mean of 0.13 eV (2.7%), but that is too few to judge. It gave no value for 1 more. Its mean signed error is -2.0%, and its largest is 0.22 eV. Its differences between related molecules are 17% off, and 5 of the 5 that are clearly not zero have the right sign. The other methods' mean errors are PBE0-D3(BJ) 11.1% on 14, r²SCAN-D4 15.0% on 14, B2GP-PLYP-D3(BJ) 5.4% on 14, CCSD(T) 1.2% on 14.", "On 16 measured thresholds of dissociative ionisation (of halomethanes, three hydrides and three carbonyls), ωB97M-V is off by a mean of 0.25 eV (2.1%), which passes the limit of 3% that was set beforehand, as do its trends. It had no case like this one, so this counts as unchecked.", "Vertical affinities and the other thresholds have no check of their own."], "check_of_the_search": "120 of these molecules, of up to 25 atoms, were drawn at random and calculated again from other starts, with twice the search. Of 63 main-group ones, 59 kept their ionisation energies and adiabatic affinity within 0.05 eV (about 0.5% of an ionisation energy), and in 1 a value changed by over 0.2 eV or only one search found the ion. Of 57 with a transition metal, 54 kept their ionisation energies and adiabatic affinity within 0.05 eV (about 0.5% of an ionisation energy), and in none a value changed by over 0.2 eV or only one search found the ion.", "check_in_a_second_code": "Psi4 1.11 repeated ωB97M-V's single points for 56 small molecules drawn at random, from its own first guess and with no search for the electronic state. Of 99 adiabatic ionisation energies and affinities, 88 agree within 0.02 eV (about 0.2% of an ionisation energy, or 1% of an affinity), and 9 differ by over 0.1 eV. In 8 of those Psi4's total energies are the higher, as they would be if it stopped in a higher state. The median difference is 0.3 meV. ", "doubts": ["One determinant may give only part of the spin–orbit lowering of the free Nb⁺, so thresholds that produce it may be too high.", "One determinant may give only part of the spin–orbit lowering of the free Nb⁻, so thresholds that produce it may be too high.", "Some of these results are doubtful; see the notes after them."], "ionisation": {"vertical_ionisation_energy": {"eV": {"ωB97M-V": 6.4, "PBE0-D3(BJ)": 6.54, "r²SCAN-D4": 6.56, "B2GP-PLYP-D3(BJ)": 6.4, "CCSD(T)": 6.48}, "agreement": "They agree on its sign, and span 0.16 eV (2% of ωB97M-V's).", "of_which_eV": {"spin–orbit": 0.0}}, "adiabatic_ionisation_energy": {"eV": {"ωB97M-V": 5.98, "PBE0-D3(BJ)": 6.06, "r²SCAN-D4": 6.09, "B2GP-PLYP-D3(BJ)": 5.87, "CCSD(T)": 5.94}, "agreement": "They agree on its sign, and span 0.22 eV (4% of ωB97M-V's).", "of_which_eV": {"zero-point": 0.02, "spin–orbit": 0.0}}, "the_ion's_relaxation_from_the_neutral's_structure_in_ωB97M-V_eV": -0.45, "the_orbital_that_is_emptied_in_ωB97M-V": {"percent_on": {"Nb 5s": 44, "Nb 4d": 40, "O 2p": 4, "beyond the free atoms' filled and partly filled shells": 9}, "rms_radius_Å": 1.7, "without_that_electron_it_is_a": "quartet"}}, "attachment": {"vertical_electron_affinity": {"eV": {"ωB97M-V": 0.66, "PBE0-D3(BJ)": 0.46, "r²SCAN-D4": 0.44, "B2GP-PLYP-D3(BJ)": 0.57, "CCSD(T)": 0.79}, "agreement": "They agree on its sign, and span 0.35 eV (53% of ωB97M-V's).", "of_which_eV": {"spin–orbit": 0.0}}, "adiabatic_electron_affinity": {"eV": {"ωB97M-V": 0.71, "PBE0-D3(BJ)": 0.5, "r²SCAN-D4": 0.47, "B2GP-PLYP-D3(BJ)": 0.61, "CCSD(T)": 0.84}, "agreement": "They agree on its sign, and span 0.37 eV (52% of ωB97M-V's).", "of_which_eV": {"zero-point": 0.02, "spin–orbit": 0.01}}, "anion's_vertical_detachment_energy": {"eV": {"ωB97M-V": 0.73, "PBE0-D3(BJ)": 0.53, "r²SCAN-D4": 0.49, "B2GP-PLYP-D3(BJ)": 0.64, "CCSD(T)": 0.86}, "agreement": "They agree on its sign, and span 0.37 eV (51% of ωB97M-V's).", "of_which_eV": {"spin–orbit": 0.01}}, "the_ion's_relaxation_from_the_neutral's_structure_in_ωB97M-V_eV": -0.03, "the_extra_electron's_orbital_in_the_relaxed_anion_in_ωB97M-V": {"percent_on": {"Nb 5s": 87, "beyond the free atoms' filled and partly filled shells": 9}, "rms_radius_Å": 2.8, "without_that_electron_it_is_a": "quintet"}}, "breaking": {"a_threshold_is": "The least energy that an electron has to bring, for two parts at rest in their lowest forms. An ion can appear later than that, since no barrier or rate of breaking is calculated, and attachment happens only at the molecule's resonances, which aren't calculated either. A negative threshold means that the step gives out energy. To break a bond into neutrals or an ion pair, an electron usually has to excite the molecule first, which can take several eV more than the energy given. Only the breaks that are listed were calculated, and another, such as one within a ligand or the loss of H2 or HX, may need less.", "breaks": [{"parts": [{"species": "Nb", "name": "niobium atom", "spins": {"Nb": "sextet", "Nb⁺": "quintet", "Nb⁻": "quintet"}, "in_ωB97M-V_eV": {"adiabatic ionisation energy": 6.59, "adiabatic electron affinity": 0.7}}, {"species": "OEt", "name": "ethoxyl radical", "spins": {"OEt": "doublet", "OEt⁺": "singlet", "OEt⁻": "singlet"}, "in_ωB97M-V_eV": {"adiabatic ionisation energy, to OEt⁺ (rearranged)": 6.28, "adiabatic electron affinity": 1.55}, "notes": ["OEt⁺ has 1 stretched or broken C–H bond (1.89 Å) and 1 new O–H contact at a bonding distance (0.98 Å).", "In the search's def2-SVP, the lowest form with the neutral's bonds is a triplet 3.9 eV higher, which may not be a minimum."]}], "thresholds": [{"bond dissociation energy at 0 K": "Nb(OEt) → Nb + OEt", "eV": {"ωB97M-V": 4.11, "PBE0-D3(BJ)": 4.01, "r²SCAN-D4": 4.05, "B2GP-PLYP-D3(BJ)": 4.33, "CCSD(T)": 4.32}, "agreement": "They agree on its sign, and span 0.32 eV (8% of ωB97M-V's).", "of_which_eV": {"zero-point": -0.14, "spin–orbit": -0.01}}, {"dissociative ionisation": "e⁻ + Nb(OEt) → Nb⁺ + OEt + 2 e⁻", "eV": {"ωB97M-V": 10.7, "PBE0-D3(BJ)": 10.89, "r²SCAN-D4": 11.13, "B2GP-PLYP-D3(BJ)": 10.99, "CCSD(T)": 11.08}, "agreement": "They agree on its sign, and span 0.43 eV (4% of ωB97M-V's).", "of_which_eV": {"zero-point": -0.14, "spin–orbit": -0.02}, "dissociation_energy_of_Nb(OEt)⁺_into_these_in_ωB97M-V_eV": 4.72}, {"dissociative ionisation": "e⁻ + Nb(OEt) → Nb + OEt⁺ (rearranged) + 2 e⁻", "eV": {"ωB97M-V": 10.39, "PBE0-D3(BJ)": 10.42, "r²SCAN-D4": 10.5, "B2GP-PLYP-D3(BJ)": 10.61, "CCSD(T)": 10.64}, "agreement": "They agree on its sign, and span 0.25 eV (2% of ωB97M-V's).", "of_which_eV": {"zero-point": -0.02, "spin–orbit": -0.01}, "dissociation_energy_of_Nb(OEt)⁺_into_these_in_ωB97M-V_eV": 4.42}, {"dissociative attachment": "e⁻ + Nb(OEt) → Nb⁻ + OEt", "eV": {"ωB97M-V": 3.41, "PBE0-D3(BJ)": 3.52, "r²SCAN-D4": 3.59, "B2GP-PLYP-D3(BJ)": 3.65, "CCSD(T)": 3.47}, "agreement": "They agree on its sign, and span 0.24 eV (7% of ωB97M-V's).", "of_which_eV": {"zero-point": -0.14, "spin–orbit": -0.01}, "dissociation_energy_of_Nb(OEt)⁻_into_these_in_ωB97M-V_eV": 4.12}, {"dissociative attachment": "e⁻ + Nb(OEt) → Nb + OEt⁻", "eV": {"ωB97M-V": 2.57, "PBE0-D3(BJ)": 2.55, "r²SCAN-D4": 2.56, "B2GP-PLYP-D3(BJ)": 2.72, "CCSD(T)": 2.67}, "agreement": "They agree on its sign, and span 0.17 eV (7% of ωB97M-V's).", "of_which_eV": {"zero-point": -0.13, "spin–orbit": -0.01}, "dissociation_energy_of_Nb(OEt)⁻_into_these_in_ωB97M-V_eV": 3.28}, {"ion pair": "e⁻ + Nb(OEt) → Nb⁺ + OEt⁻ + e⁻", "eV": {"ωB97M-V": 9.16, "PBE0-D3(BJ)": 9.43, "r²SCAN-D4": 9.63, "B2GP-PLYP-D3(BJ)": 9.38, "CCSD(T)": 9.43}, "agreement": "They agree on its sign, and span 0.47 eV (5% of ωB97M-V's).", "of_which_eV": {"zero-point": -0.13, "spin–orbit": -0.02}}]}], "notes": ["In ωB97M-V the lowest dissociative ionisation here is e⁻ + Nb(OEt) → Nb + OEt⁺ (rearranged) + 2 e⁻, at 10.39 eV. It's the lowest in the other methods too.", "Of the thresholds given, the lowest whose ion keeps its own bonds is e⁻ + Nb(OEt) → Nb⁺ + OEt + 2 e⁻, at 10.70 eV.", "In ωB97M-V the lowest dissociative attachment here is e⁻ + Nb(OEt) → Nb + OEt⁻, at 2.57 eV. It's the lowest in the other methods too."]}, "structures": [{"species": "Nb(OEt)", "spin": "quintet", "⟨S²⟩_in_ωB97M-V": 6.01, "spins_relaxed": ["singlet", "triplet", "quintet"], "electronic_energies_of_other_low_spins_over_this_one_eV": {"triplet": {"ωB97M-V": 0.17, "PBE0-D3(BJ)": 0.51, "r²SCAN-D4": 0.64, "B2GP-PLYP-D3(BJ)": 0.21, "note": "This is a mixture of spins (⟨S²⟩ is 2.20 in ωB97M-V), so the pure triplet's gap may differ much."}, "singlet": {"ωB97M-V": 0.61, "PBE0-D3(BJ)": 0.83, "r²SCAN-D4": 0.76, "B2GP-PLYP-D3(BJ)": 0.47, "note": "This is a mixture of spins (⟨S²⟩ is 1.01 in ωB97M-V), so the pure singlet's gap may differ much."}}, "starts_relaxed": {"by the learned potential": 58, "by DFT": 4}, "in_ωB97X-D3(BJ)": {"parts": [{"part": "Nb", "count": 1, "Hirshfeld_charge_e": 0.23, "Hirshfeld_spin": 3.91}, {"part": "OEt", "count": 1, "distances_Å": {"Nb–O": 1.895}, "Hirshfeld_charge_e": -0.23, "Hirshfeld_spin": 0.09}], "zero_point_energy_eV": 1.9, "atoms_Å": "Nb 0.000 0.000 0.000; C -0.383 1.727 -3.582; C 0.501 0.695 -2.904; O -0.213 0.024 -1.882; H -0.701 2.488 -2.865; H -1.275 1.249 -3.993; H 0.156 2.220 -4.396; H 1.397 1.179 -2.490; H 0.839 -0.053 -3.630"}}, {"species": "Nb(OEt)⁺", "spin": "quartet", "⟨S²⟩_in_ωB97M-V": 3.76, "spins_relaxed": ["doublet", "quartet"], "starts_relaxed": {"by the learned potential": 22, "by DFT": 3}, "in_ωB97X-D3(BJ)": {"parts": [{"part": "Nb", "count": 1, "Hirshfeld_charge_e": 0.92, "Hirshfeld_spin": 3.0}, {"part": "OEt", "count": 1, "distances_Å": {"Nb–O": 1.764}, "Hirshfeld_charge_e": 0.08, "Hirshfeld_spin": 0.0}], "zero_point_energy_eV": 1.918, "atoms_Å": "Nb 0.000 0.000 0.000; C -1.951 -3.267 -1.132; C -2.487 -1.938 -0.656; O -1.380 -1.042 -0.351; H -2.795 -3.924 -1.354; H -1.360 -3.150 -2.042; H -1.342 -3.743 -0.361; H -3.062 -2.018 0.267; H -3.079 -1.424 -1.414"}}, {"species": "Nb(OEt)⁻", "spin": "quartet", "⟨S²⟩_in_ωB97M-V": 3.83, "spins_relaxed": ["doublet", "quartet", "sextet"], "electronic_energies_of_other_low_spins_over_this_one_eV": {"sextet": {"ωB97M-V": 0.44, "PBE0-D3(BJ)": 0.15, "r²SCAN-D4": 0.03, "B2GP-PLYP-D3(BJ)": 0.44}}, "starts_relaxed": {"by the learned potential": 32, "by DFT": 6}, "in_ωB97X-D3(BJ)": {"parts": [{"part": "Nb", "count": 1, "Hirshfeld_charge_e": -0.58, "Hirshfeld_spin": 2.92}, {"part": "OEt", "count": 1, "distances_Å": {"Nb–O": 1.95}, "Hirshfeld_charge_e": -0.42, "Hirshfeld_spin": 0.08}], "zero_point_energy_eV": 1.882, "atoms_Å": "Nb 0.000 0.000 0.000; C 3.720 1.397 0.359; C 2.673 0.699 1.220; O 1.380 1.086 0.848; H 3.587 1.115 -0.689; H 4.735 1.125 0.674; H 3.607 2.483 0.435; H 2.838 0.955 2.279; H 2.801 -0.391 1.133"}}], "notes_on_the_results": {"doubts": ["ωB97M-V is 0.38 eV from CCSD(T) for e⁻ + Nb(OEt) → Nb⁺ + OEt + 2 e⁻, so the main value is unsure.", "In the reference determinant of B2GP-PLYP-D3(BJ), Nb(OEt)⁻ is a mixture of spins (⟨S²⟩ is 4.06, against 3.75 for a pure quartet), which makes B2GP-PLYP-D3(BJ) less sure.", "OEt keeps 1 imaginary mode, of up to 64i cm⁻¹, which pushing the atoms that way didn't remove.", "In the reference determinant of B2GP-PLYP-D3(BJ), Nb(OEt)⁻ at the neutral's structure is a mixture of spins (⟨S²⟩ is 4.06, against 3.75 for a pure quartet), which makes B2GP-PLYP-D3(BJ) less sure."]}, "run_times": ["search over shapes, conformers and spins, with the learned potential OrbMol-v2 (9 atoms): 23 s on 4 vCPUs (Intel Xeon).", "ωB97X-D3(BJ) relaxations of a neutral species, with its vibrations, and its single points in four functionals and with spin–orbit coupling, and its ions at that structure, its Hartree–Fock orbitals and its dipole in small fields, in PySCF, 3 runs (1 to 9 atoms): 92 to 1,482 s each on 4 vCPUs (AMD EPYC).", "CCSD(T) in a quadruple-zeta basis, in PySCF, 6 runs (9 atoms): 374 to 1,296 s each on 8 vCPUs (AMD EPYC).", "search over the ions' shapes, conformers and spins, with the learned potential OrbMol-v2, 2 runs (8 to 9 atoms): 37 to 68 s each on 4 vCPUs (AMD EPYC, Intel Xeon).", "ωB97X-D3(BJ) relaxations of a cation, with its vibrations, and its single points in four functionals and with spin–orbit coupling, in PySCF, 3 runs (1 to 9 atoms): 37 to 671 s each on 4 vCPUs (AMD EPYC).", "ωB97X-D3(BJ) relaxations of an anion, with its vibrations, and its single points in four functionals and with spin–orbit coupling, in PySCF, 3 runs (1 to 9 atoms): 82 to 1,536 s each on 4 vCPUs (AMD EPYC).", "CCSD(T) in a quadruple-zeta basis, in PySCF, 6 runs (1 to 8 atoms): 15 to 244 s each on 4 vCPUs (AMD EPYC, Intel Xeon)."]}